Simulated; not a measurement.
{"formula": "Pd3(AsO4)2", "space_group": "P-1", "property": "band gap", "method": {"name": "HSE06, without phonons or spin–orbit coupling, but for the values that name the coupling", "program": "dft", "known_error": "We have no test on such crystals, and in our tests on nine compounds of Pd, Pt or Ir without moments, none an oxide, fluoride or chloride, HSE06 missed the measured gap by 0.3 eV on average, either way."}, "notes": ["If this gap lies between the filled and the empty d levels of Pd, excitations within that shell can absorb light far below it.", "Coordinates of k are in the reciprocal axes of the conventional cell."], "values": {"band_gap_eV": 2.56, "gap_type": "direct", "valence_top_at": "zone-boundary point k = (0.5, 0.5, 0)", "conduction_bottom_at": "zone-boundary point k = (0.5, 0.5, 0)", "least_direct_gap_eV": 2.56, "band_gap_with_spin_orbit_eV": 2.54}, "structure": {"cell": {"a": 5.269, "b": 6.293, "c": 6.382, "alpha": 75.84, "beta": 88.47, "gamma": 64.9}, "sites": [["Pd", "1a", 0, 0, 0], ["Pd", "2i", 0.253, 0.182, 0.3327], ["As", "2i", 0.3353, 0.3143, 0.7938], ["O", "2i", 0.1392, 0.5908, 0.6369], ["O", "2i", 0.1648, 0.2322, 0.0152], ["O", "2i", 0.3542, 0.7026, 0.1326], ["O", "2i", 0.3597, 0.0973, 0.6572]], "relaxed_in": "r²SCAN", "starting_structure": "a calculated one from the Open Quantum Materials Database"}, "ground_state": {"method": "r²SCAN", "program": "dft", "energy_above_hull_meV_per_atom": 72, "band_gap_eV": 0.99, "magnetic_order": "none"}, "notes_on_the_results": {"notes": ["The gap with spin–orbit coupling is HSE06's, less the 0.02 eV that the coupling takes from the gap in r²SCAN on this structure."]}, "run_times": {"this_property": ["HSE06 single point with band energies (13 atoms, 100 k-points, bands at 7 k-points): 31 s on 16 vCPUs (AMD EPYC).", "r²SCAN+SOC single point with band energies (13 atoms, 100 k-points, with a search for the band edges over many further k-points): 18 s on 16 vCPUs (AMD EPYC).", "Together these used 13 vCPU-minutes.", "Of these, the runs added for a study of the band edges with spin–orbit coupling (methods run: r²SCAN+SOC) used 4.8 vCPU-minutes.", "A calculation may also rest on runs that weren't added for it."]}}